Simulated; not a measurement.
{"material": "amorphous C₈₇Si₁₃ at 2.571 g/cm³", "family": "covalent amorphous films", "design": {"base": "C", "second": "Si", "second_percent": 13, "third": null, "third_percent": 0, "fourth": null, "fourth_percent": 0, "packing": 83}, "nominal_atomic_percent": {"C": 87.0, "Si": 13.0}, "method": "One cell of this glass, which learned potentials quenched from the melt and DFT then relaxed. One cell's values scatter about the glass's. Springs hindered gas molecules from forming while it was hot, and where there is Si they also hinder any O from bonding to C or H. The density is an input. So fast a quench leaves far more dangling bonds than a real film has, and the composition may really crystallise or unmix. VASP then calculated the cells in r²SCAN+rVV10 at one k-point, without spin. A cell counts as relaxed if no force is over 0.15 eV/Å. A learned potential proposes how the ions follow a strain or a field, and directions in which it slides are pinned. That can leave one cell's modulus a fifth too high. The moduli are Voigt's averages, an upper bound. Neighbours are counted within 0.4 Å of the sum of their covalent radii but not across four-membered rings, and their means are over the atoms other than hydrogen. The mean bond length averages each kind of bond's median, and leaves out bonds to hydrogen. The formation energy is from the elements' crystals and molecules, whose runs had their own cutoff and k-meshes, with no correction. The electrons' responses are plain r²SCAN's. The spectrum is of independent electrons on a finer mesh, with the empty bands raised by HSE06's shift. The index is at 633 nm, from ε∞ in a finite field, with that spectrum's dispersion. A defect's absorption can pull a cell's index below √ε∞.", "check_against_measurements": {"summary": "Against measurements on deposited films, at their measured densities, this method's mean error, and its root-mean-square error in a change, were: Young's modulus 15% high and 31% (9 cases, and 4 with no value); index 31% high and 76% (10 cases, and 7 with no value); dielectric constant κ 4% low and 23% (13 cases, and 1 with no value). Over amorphous materials of all sorts, they were 1% high and 2% for 50 bond lengths, and 1% high and 13% for 53 coordination numbers. The index did no better than predicting no change. No formation energy or thermal conductivity was compared.", "properties": {"Young's modulus": {"bar": "missed, with an error in a change of 31%, against a bar of 22% and 143% for predicting no change", "least_change_taken_as_resolved": "37%"}, "dielectric constant κ": {"bar": "missed, with an error in a change of 23%, against a bar of 15% and 40% for predicting no change", "least_change_taken_as_resolved": "27%"}, "mean bond length": {"bar": "missed, with an error in a change of 2.7% among films, against a bar of 2% and 22% for predicting no change", "least_change_taken_as_resolved": "4%"}, "mean coordination number": {"bar": "missed, with an error in a change of 13% (15% among films), against a bar of 10% and 69% for predicting no change", "least_change_taken_as_resolved": "17%"}}, "failed": {"refractive index": "an error in a change of 76%, against a bar of 3.5% and 18% for predicting no change"}}, "atoms_in_the_cell": {"C": 87, "Si": 13}, "density_g_per_cm3": 2.571, "youngs_modulus_gpa": 297.947, "mean_coordination": 3.34, "mean_bond_length_angstrom": 1.588, "formation_energy_ev_per_atom": 0.532, "pressure_gpa": 4.609, "bulk_modulus_gpa": 211.597, "shear_modulus_gpa": 117.736, "hse06_gap_between_levels_at_gamma_ev": 0.386, "failures": ["It gave no response to a field. Its gap in r²SCAN is under 0.25 eV, which is too narrow for a finite field."], "structure_from_the_learned_potential": {"cubic_cell_side_angstrom": 9.693, "positions_angstrom": {"C": [[9.306, 6.131, 1.908], [8.898, 9.353, 6.401], [6.507, 9.105, 7.289], [7.165, 5.931, 0.797], [4.329, 6.214, 6.728], [5.986, 2.925, 8.851], [4.088, 0.8, 7.781], [5.267, 1.813, 3.29], [0.788, 6.814, 2.576], [6.012, 6.422, 0.022], [6.932, 7.757, 3.457], [1.131, 6.757, 7.83], [1.155, 1.623, 1.034], [8.489, 2.242, 8.396], [3.583, 4.116, 6.151], [5.096, 1.552, 7.026], [3.492, 5.519, 5.802], [0.124, 4.189, 3.393], [2.188, 7.174, 2.085], [6.305, 0.664, 6.834], [5.189, 2.846, 7.742], [3.096, 6.51, 9.384], [3.752, 0.292, 4.577], [7.857, 8.201, 1.256], [2.892, 7.464, 0.848], [8.16, 7.828, 4.093], [7.232, 4.555, 0.724], [9.083, 9.017, 1.521], [7.352, 1.41, 6.151], [4.993, 5.257, 7.57], [6.451, 1.734, 9.556], [6.38, 2.828, 3.806], [6.337, 4.167, 9.339], [4.267, 0.572, 9.184], [7.934, 8.81, 7.306], [8.617, 0.789, 5.717], [3.848, 9.176, 3.332], [4.962, 4.791, 2.942], [8.159, 4.708, 6.189], [1.707, 3.813, 0.179], [8.445, 8.454, 8.551], [1.029, 9.633, 4.031], [0.277, 4.157, 8.045], [4.603, 1.412, 4.535], [3.124, 0.048, 7.087], [9.401, 2.968, 3.815], [1.551, 0.152, 0.914], [9.303, 4.94, 7.058], [2.837, 9.629, 5.675], [7.493, 3.468, 6.244], [2.333, 2.081, 2.042], [0.976, 2.651, 9.69], [0.01, 2.865, 8.626], [1.687, 2.429, 5.619], [1.352, 4.704, 8.833], [8.491, 6.884, 5.092], [6.138, 6.605, 3.66], [1.876, 5.982, 8.69], [6.581, 2.546, 5.325], [5.598, 8.292, 8.116], [5.236, 1.083, 0.512], [7.832, 2.478, 7.12], [8.107, 3.972, 1.64], [5.964, 4.298, 3.768], [4.255, 4.233, 1.788], [1.12, 8.256, 7.726], [2.619, 3.2, 5.786], [6.662, 5.457, 4.316], [6.716, 8.535, 2.229], [0.145, 8.614, 8.857], [9.094, 4.77, 2.234], [6.267, 7.751, 9.157], [5.175, 1.98, 5.624], [7.523, 8.252, 9.532], [0.498, 8.542, 6.294], [2.5, 8.778, 7.953], [7.771, 5.652, 5.213], [0.419, 8.987, 0.457], [1.542, 9.16, 5.329], [7.828, 1.535, 9.487], [5.792, 5.316, 8.727], [4.958, 6.256, 2.893], [4.582, 3.958, 7.153], [8.166, 6.716, 1.333], [9.547, 7.145, 5.972], [2.755, 6.109, 4.754], [0.18, 6.23, 6.951]], "Si": [[0.33, 1.6, 4.804], [7.937, 2.569, 2.815], [4.386, 6.006, 0.957], [2.402, 3.956, 1.897], [4.276, 2.357, 1.71], [3.898, 7.505, 7.865], [3.442, 7.29, 3.455], [2.935, 9.143, 0.026], [9.629, 8.432, 3.191], [2.267, 0.353, 2.718], [8.839, 1.146, 1.336], [5.457, 0.079, 2.247], [1.527, 5.401, 3.617]]}}, "structure_relaxed_by_dft": {"cubic_cell_side_angstrom": 9.693, "positions_angstrom": {"C": [[9.319, 6.144, 1.899], [8.909, 9.372, 6.401], [6.495, 9.102, 7.286], [7.185, 5.935, 0.79], [4.379, 6.206, 6.692], [5.992, 2.906, 8.852], [4.088, 0.789, 7.786], [5.268, 1.833, 3.28], [0.813, 6.816, 2.573], [6.028, 6.413, 0.016], [6.913, 7.769, 3.456], [1.132, 6.748, 7.796], [1.158, 1.594, 1.018], [8.479, 2.25, 8.411], [3.556, 4.109, 6.177], [5.086, 1.557, 7.033], [3.502, 5.521, 5.805], [0.104, 4.209, 3.423], [2.174, 7.187, 2.079], [6.297, 0.668, 6.834], [5.159, 2.841, 7.776], [3.091, 6.502, 9.311], [3.739, 0.326, 4.602], [7.849, 8.217, 1.273], [2.947, 7.39, 0.88], [8.15, 7.835, 4.08], [7.264, 4.554, 0.704], [9.092, 9.019, 1.523], [7.341, 1.411, 6.142], [5.005, 5.249, 7.571], [6.454, 1.708, 9.549], [6.378, 2.833, 3.796], [6.368, 4.159, 9.331], [4.274, 0.576, 9.187], [7.936, 8.821, 7.317], [8.606, 0.787, 5.699], [3.848, 9.211, 3.336], [4.946, 4.798, 2.941], [8.155, 4.712, 6.174], [1.733, 3.777, 0.138], [8.45, 8.453, 8.556], [1.028, 9.647, 4.039], [0.301, 4.132, 7.997], [4.599, 1.445, 4.541], [3.115, 0.033, 7.101], [9.379, 2.973, 3.813], [1.58, 0.117, 0.907], [9.313, 4.93, 7.025], [2.822, 9.634, 5.69], [7.496, 3.467, 6.238], [2.313, 2.079, 2.037], [0.999, 2.616, 9.659], [0.027, 2.837, 8.597], [1.671, 2.403, 5.643], [1.367, 4.676, 8.782], [8.467, 6.899, 5.094], [6.124, 6.621, 3.672], [1.875, 5.967, 8.65], [6.587, 2.564, 5.325], [5.608, 8.281, 8.098], [5.232, 1.084, 0.528], [7.827, 2.482, 7.125], [8.122, 3.978, 1.642], [5.956, 4.301, 3.754], [4.221, 4.262, 1.771], [1.127, 8.241, 7.722], [2.581, 3.203, 5.844], [6.638, 5.466, 4.322], [6.695, 8.548, 2.23], [0.16, 8.595, 8.869], [9.093, 4.793, 2.253], [6.272, 7.732, 9.15], [5.153, 2.038, 5.63], [7.512, 8.259, 9.546], [0.49, 8.543, 6.298], [2.509, 8.759, 7.952], [7.743, 5.665, 5.223], [0.439, 8.966, 0.464], [1.547, 9.133, 5.331], [7.825, 1.518, 9.493], [5.821, 5.304, 8.72], [4.943, 6.275, 2.906], [4.553, 3.956, 7.191], [8.172, 6.732, 1.341], [9.517, 7.165, 5.974], [2.771, 6.115, 4.756], [0.167, 6.226, 6.937]], "Si": [[0.316, 1.607, 4.8], [7.939, 2.574, 2.791], [4.402, 6.063, 0.988], [2.36, 3.953, 1.895], [4.252, 2.369, 1.696], [3.933, 7.476, 7.839], [3.454, 7.326, 3.483], [2.978, 9.087, 0.042], [9.628, 8.439, 3.208], [2.26, 0.357, 2.72], [8.849, 1.14, 1.35], [5.462, 0.121, 2.289], [1.514, 5.374, 3.651]]}}, "run_times": ["melt and quenches on learned NEPs in LAMMPS, and an anneal on PET-MAD-S 1.6, 6 runs (100 atoms): 4,693 to 4,909 s each on 4 vCPUs (AMD EPYC).", "r²SCAN+rVV10 relaxation in VASP, 3 runs (100 atoms): 198 to 1,213 s each on 16 vCPUs (AMD EPYC, Intel Xeon).", "r²SCAN response to a field in VASP (100 atoms): 564 s on 16 vCPUs (Intel Xeon).", "r²SCAN+rVV10 force constants in VASP (100 atoms): 483 s on 16 vCPUs (AMD EPYC).", "r²SCAN+rVV10 elastic constants in VASP, 3 runs (100 atoms): 387 to 770 s each on 16 vCPUs (AMD EPYC, Intel Xeon).", "HSE06 levels in VASP, 3 runs (100 atoms): 45 to 96 s each on 16 vCPUs (AMD EPYC, Intel Xeon).", "r²SCAN optical spectrum in VASP, 3 runs (100 atoms): 141 to 243 s each on 16 vCPUs (AMD EPYC, Intel Xeon).", "r²SCAN response to a field in VASP, with no result, 2 runs: 29 to 45 s each on 16 vCPUs (AMD EPYC, Intel Xeon)."]}